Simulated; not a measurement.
{"formula": "C11H11F3N2O3S", "space_group": "P-1", "property": "band gap", "method": {"name": "HSE06, without phonons or spin–orbit coupling, but for the values that name the coupling", "program": "dft", "known_error": "In our tests on crystals of molecules or rare-gas atoms, HSE06's gap was 2 to 4.6 eV narrower than our G₀W₀'s and 3.8 narrower than one measured band gap, though 0.3 above one edge of absorption."}, "notes": ["HSE06's band edges were sought on its k-mesh, at points where the ground state's bands lie at or near their edges, and where its own levels pointed to a narrower gap. So a place that symmetry doesn't fix is usually taken from those bands, and is only rough.", "Coordinates of k are in the reciprocal axes of the conventional cell."], "structure": {"cell": {"a": 6.096, "b": 8.805, "c": 12.302, "alpha": 102.95, "beta": 101.46, "gamma": 95.91}, "sites": [["C", "2i", 0.0212, 0.3574, 0.3228], ["C", "2i", 0.0204, 0.7226, 0.4822], ["C", "2i", 0.1577, 0.8059, 0.965], ["C", "2i", 0.1606, 0.7924, 0.3179], ["C", "2i", 0.1953, 0.3368, 0.5058], ["C", "2i", 0.1926, 0.704, 0.6681], ["C", "2i", 0.2184, 0.3796, 0.4059], ["C", "2i", 0.2205, 0.9706, 0.3456], ["C", "2i", 0.2159, 0.7452, 0.5679], ["C", "2i", 0.2415, 0.3011, 0.6752], ["C", "2i", 0.3415, 0.2961, 0.7941], ["H", "2i", 0.0743, 0.0255, 0.3167], ["H", "2i", 0.0993, 0.7422, 0.2259], ["H", "2i", 0.2822, 0.0198, 0.4379], ["H", "2i", 0.271, 0.3741, 0.8562], ["H", "2i", 0.3078, 0.7384, 0.3465], ["H", "2i", 0.3089, 0.1771, 0.8063], ["H", "2i", 0.3393, 0.7144, 0.7369], ["H", "2i", 0.3525, 0.0032, 0.303], ["H", "2i", 0.3772, 0.4345, 0.3947], ["H", "2i", 0.3808, 0.7874, 0.5563], ["H", "2i", 0.5233, 0.3346, 0.8137], ["O", "2i", 0.0329, 0.4152, 0.2241], ["O", "2i", 0.1793, 0.4219, 0.0576], ["O", "2i", 0.26, 0.2086, 0.1567], ["N", "2i", 0.0148, 0.2573, 0.6272], ["N", "2i", 0.3554, 0.3489, 0.605], ["S", "2i", 0.1161, 0.3148, 0.1212], ["F", "2i", 0.1314, 0.8688, 0.0696], ["F", "2i", 0.2172, 0.9209, 0.9176], ["F", "2i", 0.3192, 0.7161, 0.972]], "relaxed_in": "r²SCAN+rVV10", "starting_structure": "a measured one from the Crystallography Open Database"}, "values": {"band_gap_eV": 4.78, "gap_type": "indirect, but nearly direct", "valence_top_at": "near k = (0.26, 0.22, −0.15)", "conduction_bottom_at": "zone-boundary point k = (0.5, 0, 0)", "least_direct_gap_eV": 4.8, "least_direct_gap_at": "near k = (0.43, 0.07, −0.1)", "band_gap_with_spin_orbit_eV": 4.78}, "ground_state": {"method": "r²SCAN+rVV10", "program": "dft", "energy_above_hull_meV_per_atom": 301, "band_gap_eV": 4.01, "magnetic_order": "none"}, "notes_on_the_results": {"notes": ["At their nearest, the two edges' k-points lie 0.30 Å⁻¹ apart.", "Spin–orbit coupling doesn't change the gap in r²SCAN on this structure, and so is taken not to change HSE06's.", "The remaining notes are on the crystal's structure and ground state.", "Its volume ends 6% smaller than in the measured structure from which it began. The calculation leaves out thermal and zero-point expansion."]}, "run_times": {"this_property": ["HSE06 single point with band energies (62 atoms, 12 k-points, bands at 8 k-points): 48 s on 32 vCPUs (Intel Xeon).", "r²SCAN single point, 2 runs (62 atoms): 13 s (72 k-points) and 15 s (16 k-points) on 16 vCPUs.", "r²SCAN single point with band energies, 3 runs (62 atoms, 16 k-points): from 10 s (bands at 15 k-points) to 68 s (bands at 86 k-points) on 16 vCPUs, summing to 95 s.", "r²SCAN+SOC single point with band energies (62 atoms, 16 k-points, with a search for the band edges over many further k-points): 42 s on 16 vCPUs (AMD EPYC).", "Together these used 70 vCPU-minutes.", "Of these, the runs added for a study of the band edges with spin–orbit coupling (methods run: r²SCAN, r²SCAN+SOC) used 44 vCPU-minutes.", "A calculation may also rest on runs that weren't added for it."]}}